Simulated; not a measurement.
{"formula": "Sc2PtGa8", "space_group": "P4/mmm", "property": "electric field gradients and quadrupole couplings", "method": {"name": "r²SCAN", "program": "dft", "known_error": "These runs use's own PAW data, which differ from the ground state's."}, "notes": ["The gradients are for atoms at rest. Vzz is the tensor's principal value of largest size. A coupling is the size of eQVzz/h, for the isotope's tabulated quadrupole moment Q (Stone, IAEA, INDC(NDS)-0833, 2021). A site's number counts its element's sites in the structure's order.", "Spin–orbit coupling is left out, which can move the gradients at and beside Pt. In our tests it moved some heavy elements' by next to nothing, and Bi's in Bi₂Se₃ by over half.", "We haven't compared a gradient at Pt with measurement, so the known error doesn't cover it."], "caution": "Some of these results are doubtful; see the notes after them.", "values": {"sites": {"Sc": {"Vzz_1e21_V_per_m2": -0.28, "asymmetry": 0.0, "isotope": "45Sc", "quadrupole_coupling_size_MHz": 1.48, "highest_NQR_line_MHz": 0.316}, "Pt": {"Vzz_1e21_V_per_m2": 5.4, "asymmetry": 0.0, "Vzz_axis": "along c"}, "Ga1": {"Vzz_1e21_V_per_m2": 7.59, "asymmetry": 0.26, "isotope": "69Ga", "quadrupole_coupling_size_MHz": 31.4, "highest_NQR_line_MHz": 15.9}, "Ga2": {"Vzz_1e21_V_per_m2": 4.0, "asymmetry": 0.0, "isotope": "69Ga", "quadrupole_coupling_size_MHz": 16.5, "highest_NQR_line_MHz": 8.27}, "Ga3": {"Vzz_1e21_V_per_m2": 10.1, "asymmetry": 0.4, "isotope": "69Ga", "quadrupole_coupling_size_MHz": 41.7, "highest_NQR_line_MHz": 21.4}}}, "structure": {"cell": {"a": 4.199, "c": 10.705}, "sites": [["Sc", "2g", 0, 0, 0.3158], ["Pt", "1a", 0, 0, 0], ["Ga", "2e", 0, 0.5, 0.5], ["Ga", "2h", 0.5, 0.5, 0.309], ["Ga", "4i", 0, 0.5, 0.1338]], "relaxed_in": "r²SCAN", "starting_structure": "a calculated one from the Alexandria database"}, "ground_state": {"method": "r²SCAN", "program": "dft", "energy_above_hull_meV_per_atom": 18, "magnetic_order": "none"}, "notes_on_the_results": {"notes": ["At Pt, a coarser mesh of k-points changes the gradient by 13%.", "By Löwdin's projections in the DFT code, Pt's d orbitals hold 8.95 electrons, and dxy + dx²−y² − (dxz + dyz)/2 − dz² is −0.01, with z along the axis of Vzz. These counts move charge from anions to cations, so they compare only between sites with like neighbours, and to about 0.03 electron. A positive imbalance makes Vzz more positive, but uneven p orbitals, which aren't counted, often outweigh it.", "The gradient at Pt is what is left of large parts that cancel.", "At Sc, Ga1, Ga2 and Ga3, a coarser mesh of k-points may change the gradient by up to a quarter, or by 0.04 × 10²¹ V/m² where it is small."]}, "run_times": {"this_property": ["r²SCAN single point with electric field gradients (11 atoms, 968 k-points): 44 s on 4 vCPUs (Intel Xeon).", "r²SCAN single point with electric field gradients on a coarser k-mesh as a check (11 atoms, 486 k-points): 42 s on 4 vCPUs (Intel Xeon).", "r²SCAN single point (11 atoms, 486 k-points): 29 s on 4 vCPUs (AMD EPYC).", "Together these used 7.7 vCPU-minutes."]}}